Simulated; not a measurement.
{"fragment": "Al(CH3)3Cl", "formula": "AlC3H9Cl", "face": "RuAl(110)", "about": "Part of a network of reactions for the thermal atomic layer deposition of RuAl on itself. The slab was cut from the crystal at rev-vdW-DF2's lattice (a = 2.993 Å), and is 6.3 Å thick, with its lowest 50% of atoms held and Al and Ru outermost. In rev-vdW-DF2 its surface energy is 42% above that of the lowest face that was tried, (100), at chemical potentials midway between those of the film's equilibria with its two neighbouring solids. In rev-vdW-DF2's tests of this slab with Cl, CO and an adatom, a finer k-mesh than the energies' moved an energy of adsorption by up to 0.007 eV (0.4%), a wider cell (where the site was the same) by 0.01 eV (0.6%), and more held layers by 0.05 eV (2.7%), where the percentages are of those energies' mean size. The clean slab has no moment in rev-vdW-DF2, but r²SCAN+rVV10 has a magnetic state that is 1 meV an atom lower, which isn't used.", "method": "Plane-wave PAW DFT. rev-vdW-DF2 made the structures and vibrations, from starts that learned potentials proposed, and r²SCAN+rVV10, optB88-vdW and RPBE are single points on those structures. optB88-vdW is close kin to rev-vdW-DF2, so their agreement shows little, and RPBE has no dispersion, so it binds large fragments too weakly. A star marks what is adsorbed. Each fragment is alone in its cell on a clean face, where a film that grows is crowded and rough. Energies are electronic, with no zero-point energy unless they say so. The slab is Al32Ru32, with its lowest 32 atoms held, in a cell of 1.01 nm² by 25 Å, with a dipole correction. Its k-mesh is 2×2 shifted for structures and 3×3 for energies, which are extrapolated from a Gaussian smearing of 0.2 eV. Each energy had a search for lower electronic states. rev-vdW-DF2's also tested for a magnet, and the other methods have spin only where it found one. Free molecules and solids were relaxed in rev-vdW-DF2 too, in cells and meshes of their own, and each method has one cutoff for them and the slab. Atoms count as bonded within 1.22 times the sum of their covalent radii plus 0.1 Å, and hollows of different stacking aren't told apart. Wavenumbers are with the slab held still, so by the reduced mass the stretch of a bond to one of its atoms is too low, by up to about half where that atom is much the lighter.", "search": "The learned potential PET-MAD relaxed 112 starts, which were made by docking it at random sites. It then tried 96 changes to the lowest. Another learned potential relaxed 144 more starts. DFT relaxed 3 of the proposed structures.", "known_errors": ["Against 9 binding energies of H, O and small molecules on Ru, Rh and Ir, derived from measurements, the mean absolute error was 0.33 eV (29% of the mean size) in rev-vdW-DF2, 0.49 (43%) in r²SCAN+rVV10, 0.33 (29%) in optB88-vdW and 0.29 (25%) in RPBE. In rev-vdW-DF2, all of them were too strong. RPBE's error is mostly that of NH₃ and two alkanes, which it binds too weakly or not at all. In rev-vdW-DF2, 7 differences between them of over 0.2 eV (0.61 on average) were 25% off, and 100% had the right sign. So rev-vdW-DF2 missed our pass mark (0.2 eV and 25%, with differences under 50% off and 85% right in sign). Trends between faces are barely tested. No measured case had a halogen, a precursor or a large ligand, or was on Mo or a compound.", "In all 26 whole reactions that were checked against tabulated enthalpies (of metal halides, carbonyls and RuO₄), all four methods put the way from the gaseous precursor to the film too far uphill, by a mean 1.6 to 1.9 eV a molecule (47% to 57% of the mean size). Their spread doesn't show this error, and how it's shared among the steps is unknown.", "A random 75 early fragments were searched again, about three times as hard and from another seed. In rev-vdW-DF2 that found a state over 0.1 eV lower (3% of a mean formation energy) in 6 of them, by at most 0.8 eV. The larger ones among them had had about 50 to 65 starts on PET-MAD, where later ones have 112."], "first_starts_that_became_something_else_on_PET-MAD": {"Al(CH3)3* + Cl*": 30, "Al(CH3)2Cl* + CH3*": 20, "Al(CH3)* + 2 CH3* + Cl*": 19, "Al(CH3)2* + CH3* + Cl*": 12, "others": 4}, "formation_energy_eV": {"reaction": "Al(solid) + 3 CH4(g) + HCl(g) → Al(CH3)3Cl* + 2 H2(g)", "rev-vdW-DF2": -0.34, "r²SCAN+rVV10": -0.48, "optB88-vdW": -0.61, "RPBE": 1.23, "range": "1.84 eV, 277% of their mean size (0.27 eV without RPBE)", "signs": "differ, but only by RPBE's"}, "in_rev-vdW-DF2": {"bonded": "H to 1 Ru (×2); Cl to 1 Al and 2 Ru", "bonds_to_the_slab_Å": {"H3–Ru(s)": [2.01], "H11–Ru(s)": [1.94], "Cl14–Ru(s)": [2.6, 2.64], "Cl14–Al(s)": [2.67]}, "own_bonds_Å": {"Al1–C2": 1.99, "Al1–C6": 1.96, "Al1–C10": 2.0, "C10–H11": 1.15, "Al1–Cl14": 2.56}, "bader_charge_e": -0.57, "bader_charges_e": {"Al1": 2.27, "C2": -0.67, "C6": -0.71, "C10": -0.67, "Cl14": -0.7}, "work_function_eV": {"clean": 4.91, "with_it": 4.7}, "d_band_centre_of_the_bonded_atoms_when_clean_eV": -0.83, "largest_move_of_a_slab_atom_Å": 0.16, "wavenumbers_cm-1": "39 43 61 79 88 99 112 127 134 152 163 178 193 226 251 508 536 584 597 634 647 695 723 797 1031 1077 1178 1297 1299 1373 1385 1401 1405 2447 2544 2931 2958 2977 3001 3015 3015 3048", "poses_and_their_eV_above_it_on_the_structures_mesh": [["H to 1 Ru (×2); Cl to 1 Al and 2 Ru", 0.0], ["C to 1 Ru; Cl to 1 Ru", 0.08]], "structure_Å": "Al1 0.00 0.00 3.62; C2 -0.30 -1.86 2.98; H3 0.29 -1.90 2.00; H4 0.15 -2.65 3.60; H5 -1.35 -2.13 2.80; C6 -0.66 0.68 5.34; H7 -0.04 0.29 6.17; H8 -1.70 0.36 5.53; H9 -0.62 1.77 5.38; C10 1.69 0.66 2.78; H11 1.23 0.79 1.74; H12 2.46 -0.12 2.80; H13 2.12 1.63 3.08; Cl14 -1.68 1.19 2.10; Ru(s) 0.28 -2.16 0.01; Ru(s) 2.08 0.40 0.04; Al(s) -0.48 0.29 -0.12; Ru(s) -1.46 2.76 0.03; Ru(s) -3.13 0.41 0.04"}, "doubts": ["Some of these results are doubtful; see the notes after them."], "notes_on_the_results": {"doubts": ["In DFT 1 of its 3 starts didn't stay whole, and the lowest of those became Al(CH3)2* + CH3* + Cl*, so this minimum may be a high and short-lived one, whose energy is no guide to how strongly the face binds it."]}, "run_times": ["a search for a fragment's poses with the learned potential PET-MAD (78 atoms): 611 s on 16 vCPUs (Intel Xeon).", "relaxations with a learned potential, and not DFT (78 atoms): 27 s on one shared H100.", "rev-vdW-DF2 relaxation of a slab, 4 runs (64 to 78 atoms): 22 to 377 s each on 16 vCPUs (AMD EPYC, Intel Xeon).", "rev-vdW-DF2 single point on a slab, with a search for lower electronic states, 4 runs (64 to 78 atoms): 15 to 615 s each on 16 vCPUs (AMD EPYC, Intel Xeon).", "r²SCAN+rVV10 single point on a slab, with a search for lower electronic states, 2 runs (64 to 78 atoms): 108 to 202 s each on 16 vCPUs (AMD EPYC, Intel Xeon).", "optB88-vdW single point on a slab, with a search for lower electronic states, 2 runs (64 to 78 atoms): 29 to 65 s each on 16 vCPUs (AMD EPYC, Intel Xeon).", "RPBE single point on a slab, with a search for lower electronic states, 2 runs (64 to 78 atoms): 24 to 54 s each on 16 vCPUs (AMD EPYC, Intel Xeon).", "rev-vdW-DF2 force constants of an adsorbate by finite differences in the DFT code, 3 runs (78 atoms): 317 to 737 s each on 16 vCPUs (Intel Xeon)."]}